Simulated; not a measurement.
{"material": "amorphous SiO₂/largely crystalline HfO₂ with an oxide layer of 75% Tc and 25% Te", "family": "dipole layers between amorphous silica and largely crystalline hafnia", "design": {"dopant": "Te", "codopant": "Tc", "share": 75}, "added_cations_1e14_per_cm2": {"Tc": 5.44, "Te": 1.81}, "method": "Learned potentials made this structure. NEP89 quenched the two films, and PET-MAD relaxed them, and then, with every mass set to 25 u, melted the middle of the stack at 5000 K, held it at 3200 K for 4.5 ps, cooled it to 1400 K in 9 ps and then to 100 K, and relaxed it. r²SCAN at 500 eV (PAW, Γ point, dipole correction) then relaxed it for up to 12 steps, towards 0.12 eV/Å. Atoms tagged 0 stayed where the potentials put them, and those tagged 2 moved as one body. The undoped stacks' and crystalline oxides' values were calculated beforehand in the DFT code, with the same PAW files. A threshold shift is the vacuum step of a blank, which is the same stack with a layer of HfO₂, less this stack's. In trials with Tc alone, no chain of bonds joined the silica to the hafnia in 8 of 11 cells. The shift of such a cell is that of two separate faces with the oxide between them, and not of a bonded gate stack.", "check_against_measurements": "This method missed its check: for six elements, differences between mean shifts were 0.32 V off, where 0.25 was allowed and predicting no change gives 0.44. That supports a large change's direction, and not its size. The other quantities are unchecked. No measured shift was compared for Tc. No measured shift was compared for Te.", "limits": "There is no silicon channel, gate metal or fixed charge, and the layer was put at the interface by hand. The potentials have no explicit long-range electrostatics. PET-MAD's energies favour large dipoles more than r²SCAN's do, so it probably exaggerates differences between layers. The slab's free faces can set its gap. The melt's height is fixed by an assumed volume for each oxide, which the added thickness mostly repeats.", "note": "This is one small glass. Its step scatters from glass to glass by 0.6 to 1.2 V, depending on the layer, so only the mean of many is a prediction. A state's shares are as the DFT code divides it among the atoms, and another division would give other shares.", "zero_of_the_shifts": "The blank only adds HfO₂ to HfO₂, which should shift nothing, yet its vacuum step lies 0.26 ± 0.05 V from that of the stack with no layer, for an unknown cause. So the zero of these shifts is unsure by about that much, and those from the blank were mostly more negative than the measured ones.", "r2SCAN": {"vacuum_step_hafnia_less_silica_eV": -1.383, "slab_gap_eV": 0.905, "highest_filled_state_shares": {"Si": 0.0, "O": 0.95, "Hf": 0.04, "Tc": 0.0, "Te": 0.0}, "lowest_empty_state_shares": {"Si": 0.0, "O": 0.45, "Hf": 0.03, "Tc": 0.49, "Te": 0.02}, "threshold_shift_V": -0.639, "largest_force_left_eV_per_angstrom": 0.095, "dopants": {"Tc": {"effective_coordination_number": 4.35, "oxygen_bond_angstrom": 1.763, "share_of_its_oxygens_on_Si": 0.0, "share_of_its_oxygens_on_Hf": 0.66}, "Te": {"effective_coordination_number": 3.44, "oxygen_bond_angstrom": 1.938, "share_of_its_oxygens_on_Si": 0.33, "share_of_its_oxygens_on_Hf": 0.33}}, "Si_O_Si_bridges": 46, "oxygens_on_one_Si": 4, "O_O_bonds": 0}, "structure_from_the_learned_potentials": {"cell_angstrom": [10.5, 10.5, 32.0], "elements": "Si O O Si O O Si O O O O O O O O O O O Si Si O Si O O O O Si Si O O Si O O Si Si O Si O Si Si O O O O Si Si O O O O O O O Si Si O O O Si Si Si O O Si O O O Si O O O Si O Hf Hf O Hf O O O Hf O O Hf O O O O O O Hf Hf Hf O O O O Hf O Hf Hf O O Hf Hf O O Hf O Hf Hf O Hf O Hf O Hf O O O O O Hf O O Hf O O O Hf O O O O O O O O O O O Hf O Hf O O O O O O Tc O O O O Tc O O O O Te O O O O O O Te O O Tc O Tc O O Tc Tc", "tags": "110110010111001001101111011001000100010100000111100100100011011010001010111222122112212221121211222211121221122221121111221122121121211221221112111111111111111111111111111111111", "positions_angstrom": [[4.1, 9.744, 11.564], [3.493, 6.716, 9.85], [6.627, 9.704, 5.484], [9.4, 1.198, 10.982], [7.952, 6.514, 12.039], [6.718, 4.893, 7.678], [4.509, 2.993, 8.391], [5.89, 2.909, 9.225], [7.6, 8.615, 7.776], [0.013, 0.611, 12.06], [5.389, 5.884, 11.548], [5.386, 0.099, 12.049], [5.556, 5.339, 5.34], [1.045, 4.351, 6.001], [4.057, 9.8, 9.945], [8.348, 3.036, 8.341], [1.243, 9.675, 5.615], [7.458, 4.676, 10.284], [1.392, 5.091, 12.058], [0.204, 8.68, 6.391], [4.156, 8.175, 11.964], [6.965, 10.293, 11.758], [2.754, 10.434, 12.176], [1.125, 9.413, 10.436], [4.457, 6.346, 7.46], [7.9, 1.149, 11.581], [3.955, 6.66, 11.406], [7.862, 9.688, 6.561], [9.864, 2.401, 6.304], [1.459, 4.254, 10.664], [4.021, 10.445, 8.5], [7.293, 3.114, 5.893], [2.915, 6.08, 5.367], [0.887, 2.922, 9.964], [3.371, 5.82, 8.523], [4.822, 3.277, 6.811], [7.117, 3.914, 8.921], [6.99, 9.619, 10.265], [1.555, 5.878, 6.257], [6.884, 6.04, 10.943], [3.652, 4.265, 8.94], [3.831, 10.454, 5.38], [1.917, 5.953, 7.838], [3.85, 1.557, 8.59], [6.113, 4.17, 6.339], [1.432, 0.269, 11.313], [6.788, 7.104, 9.731], [0.19, 6.198, 11.931], [7.531, 9.442, 12.967], [1.891, 1.73, 6.233], [5.171, 9.845, 7.519], [1.729, 1.579, 10.376], [8.015, 0.734, 7.049], [0.844, 2.901, 6.737], [9.359, 6.428, 12.832], [9.223, 9.119, 5.883], [2.683, 10.059, 7.665], [0.941, 3.118, 8.351], [10.325, 9.309, 9.482], [7.631, 8.424, 9.391], [2.395, 0.167, 6.178], [2.814, 5.874, 12.23], [9.504, 7.713, 13.779], [8.362, 2.306, 6.87], [9.576, 0.266, 9.631], [4.749, 7.971, 5.461], [0.517, 7.113, 6.0], [4.431, 6.442, 5.846], [9.184, 8.222, 9.875], [0.293, 8.938, 7.998], [9.88, 2.685, 10.56], [5.069, 9.499, 5.92], [2.107, 6.799, 21.483], [6.428, 2.282, 22.479], [1.378, 6.376, 19.403], [3.69, 9.088, 24.84], [4.807, 7.34, 25.129], [6.172, 0.337, 26.601], [0.104, 7.179, 23.019], [3.688, 5.593, 24.841], [4.805, 0.338, 25.126], [5.823, 8.388, 20.988], [2.516, 9.502, 21.993], [7.471, 9.082, 26.23], [3.69, 2.09, 24.838], [3.204, 3.933, 15.491], [8.94, 5.586, 24.841], [6.216, 2.082, 24.643], [8.615, 0.332, 26.652], [6.081, 3.826, 18.186], [0.638, 9.026, 22.307], [2.222, 9.087, 26.234], [8.805, 4.46, 21.081], [3.366, 3.84, 26.653], [9.183, 5.058, 13.733], [8.377, 2.914, 22.365], [8.615, 3.831, 26.65], [4.805, 3.841, 25.126], [8.62, 7.334, 26.658], [7.467, 2.082, 26.227], [2.94, 1.039, 21.084], [9.903, 2.518, 14.924], [6.451, 3.405, 20.657], [2.219, 2.089, 26.229], [8.191, 8.81, 14.784], [0.923, 3.839, 26.603], [8.942, 9.082, 24.84], [8.705, 6.105, 17.522], [8.578, 7.755, 16.429], [10.059, 7.334, 25.132], [10.055, 3.834, 25.127], [0.97, 9.077, 24.649], [7.47, 5.583, 26.23], [10.09, 0.067, 23.083], [3.882, 8.004, 21.212], [3.371, 7.341, 26.66], [9.629, 1.353, 21.629], [5.569, 5.352, 14.892], [8.894, 4.629, 16.208], [7.493, 0.644, 21.767], [6.218, 9.08, 24.645], [6.178, 7.334, 26.603], [6.079, 10.267, 20.613], [1.096, 1.651, 21.502], [6.173, 3.837, 26.601], [2.219, 5.589, 26.233], [4.93, 0.886, 22.103], [0.966, 2.082, 24.645], [2.066, 0.559, 19.154], [5.78, 5.704, 22.403], [6.217, 5.584, 24.645], [3.804, 2.762, 17.958], [0.968, 5.583, 24.647], [0.282, 5.229, 20.76], [10.185, 4.375, 22.87], [3.366, 0.34, 26.651], [8.939, 2.081, 24.837], [8.833, 2.41, 19.943], [0.928, 7.333, 26.608], [0.924, 0.339, 26.602], [2.401, 4.546, 22.752], [4.35, 4.174, 19.53], [4.633, 7.254, 22.992], [10.056, 0.333, 25.127], [3.991, 9.928, 17.361], [2.496, 1.327, 15.919], [10.017, 10.129, 20.635], [5.222, 1.99, 15.624], [7.823, 9.665, 19.456], [0.188, 7.977, 20.363], [3.69, 2.488, 16.222], [6.396, 1.308, 19.129], [8.482, 7.121, 19.422], [6.436, 6.35, 17.323], [8.309, 4.609, 19.07], [5.503, 6.693, 15.896], [8.426, 8.359, 21.892], [1.423, 9.185, 17.359], [8.388, 0.253, 15.419], [4.094, 10.022, 20.073], [10.476, 4.383, 14.978], [0.13, 6.252, 17.936], [2.823, 7.988, 19.262], [6.247, 8.072, 15.063], [7.661, 5.764, 21.9], [1.12, 4.105, 13.311], [8.18, 2.222, 17.346], [8.066, 2.092, 15.446], [2.775, 5.127, 18.918], [4.707, 5.858, 20.702], [1.078, 5.514, 22.555], [3.906, 7.011, 16.324], [8.9, 8.56, 20.301], [5.226, 3.878, 23.002], [3.612, 2.81, 20.651], [2.691, 9.618, 18.364], [7.31, 2.816, 18.935]]}, "structure_after_r2SCAN": {"cell_angstrom": [10.5, 10.5, 32.0], "elements": "Si O O Si O O Si O O O O O O O O O O O Si Si O Si O O O O Si Si O O Si O O Si Si O Si O Si Si O O O O Si Si O O O O O O O Si Si O O O Si Si Si O O Si O O O Si O O O Si O Hf Hf O Hf O O O Hf O O Hf O O O O O O Hf Hf Hf O O O O Hf O Hf Hf O O Hf Hf O O Hf O Hf Hf O Hf O Hf O Hf O O O O O Hf O O Hf O O O Hf O O O O O O O O O O O Hf O Hf O O O O O O Tc O O O O Tc O O O O Te O O O O O O Te O O Tc O Tc O O Tc Tc", "tags": "110110010111001001101111011001000100010100000111100100100011011010001010111222122112212221121211222211121221122221121111221122121121211221221112111111111111111111111111111111111", "positions_angstrom": [[4.11, 9.742, 11.558], [3.508, 6.714, 9.854], [6.627, 9.704, 5.484], [9.418, 1.19, 10.978], [8.002, 6.477, 12.056], [6.718, 4.893, 7.678], [4.509, 2.993, 8.391], [5.888, 2.917, 9.231], [7.6, 8.615, 7.776], [0.024, 0.597, 12.059], [5.424, 5.889, 11.56], [5.397, 0.1, 12.044], [5.556, 5.339, 5.34], [1.045, 4.351, 6.001], [4.057, 9.796, 9.944], [8.348, 3.036, 8.341], [1.243, 9.675, 5.615], [7.475, 4.668, 10.286], [1.461, 5.08, 12.008], [0.204, 8.68, 6.391], [4.189, 8.175, 11.966], [6.97, 10.295, 11.735], [2.76, 10.419, 12.173], [1.126, 9.384, 10.443], [4.457, 6.346, 7.46], [7.922, 1.143, 11.595], [3.997, 6.663, 11.397], [7.862, 9.688, 6.561], [9.864, 2.401, 6.304], [1.53, 4.206, 10.653], [4.021, 10.445, 8.5], [7.293, 3.114, 5.893], [2.915, 6.08, 5.367], [0.908, 2.897, 9.952], [3.371, 5.82, 8.523], [4.822, 3.277, 6.811], [7.117, 3.914, 8.921], [6.995, 9.626, 10.25], [1.555, 5.878, 6.257], [6.92, 6.03, 10.953], [3.652, 4.265, 8.94], [3.831, 10.454, 5.38], [1.917, 5.953, 7.838], [3.85, 1.557, 8.59], [6.113, 4.17, 6.339], [1.439, 0.242, 11.306], [6.811, 7.101, 9.753], [0.245, 6.161, 11.848], [7.539, 9.428, 12.942], [1.891, 1.73, 6.233], [5.171, 9.845, 7.519], [1.733, 1.543, 10.36], [8.015, 0.734, 7.049], [0.844, 2.901, 6.737], [9.451, 6.458, 12.77], [9.223, 9.119, 5.883], [2.683, 10.059, 7.665], [0.941, 3.118, 8.351], [10.329, 9.296, 9.48], [7.64, 8.421, 9.384], [2.395, 0.167, 6.178], [2.86, 5.874, 12.232], [9.635, 7.806, 13.619], [8.362, 2.306, 6.87], [9.59, 0.259, 9.632], [4.749, 7.971, 5.461], [0.517, 7.113, 6.0], [4.431, 6.442, 5.846], [9.186, 8.218, 9.887], [0.293, 8.938, 7.998], [9.905, 2.681, 10.573], [5.069, 9.499, 5.92], [2.235, 6.45, 21.407], [6.566, 2.147, 22.393], [1.462, 6.181, 19.28], [3.802, 8.941, 24.748], [4.92, 7.193, 25.037], [6.285, 0.19, 26.509], [0.268, 7.025, 22.927], [3.801, 5.446, 24.749], [4.917, 0.192, 25.034], [6.027, 8.203, 20.996], [2.646, 9.257, 21.855], [7.583, 8.935, 26.138], [3.802, 1.944, 24.747], [3.603, 3.711, 15.33], [9.053, 5.439, 24.749], [6.329, 1.936, 24.551], [8.727, 0.186, 26.56], [6.204, 3.674, 18.143], [0.764, 8.895, 22.233], [2.334, 8.94, 26.142], [8.848, 4.311, 21.032], [3.478, 3.694, 26.561], [9.329, 5.169, 13.795], [8.543, 2.755, 22.331], [8.727, 3.684, 26.558], [4.917, 3.694, 25.035], [8.732, 7.188, 26.566], [7.58, 1.935, 26.135], [3.113, 0.83, 20.95], [10.113, 2.518, 14.83], [6.689, 3.386, 20.642], [2.332, 1.942, 26.137], [8.341, 8.836, 14.682], [1.036, 3.692, 26.511], [9.054, 8.935, 24.748], [8.813, 6.021, 17.39], [8.74, 7.614, 16.252], [10.171, 7.187, 25.04], [10.167, 3.687, 25.035], [1.083, 8.93, 24.558], [7.582, 5.436, 26.138], [10.206, -0.07, 22.985], [4.102, 7.796, 21.091], [3.484, 7.194, 26.568], [9.789, 1.21, 21.533], [5.908, 5.389, 14.656], [8.997, 4.45, 16.163], [7.668, 0.51, 21.677], [6.33, 8.934, 24.554], [6.29, 7.188, 26.511], [6.266, 10.088, 20.579], [1.285, 1.428, 21.391], [6.286, 3.69, 26.509], [2.332, 5.442, 26.141], [5.1, 0.704, 22.019], [1.079, 1.936, 24.553], [2.314, 0.338, 19.009], [5.921, 5.545, 22.341], [6.33, 5.437, 24.553], [3.981, 2.587, 17.854], [1.08, 5.436, 24.555], [0.368, 5.063, 20.665], [10.317, 4.233, 22.737], [3.478, 0.193, 26.559], [9.052, 1.935, 24.745], [8.989, 2.263, 19.854], [1.04, 7.187, 26.516], [1.036, 0.192, 26.51], [2.456, 4.283, 22.762], [4.483, 4.017, 19.455], [4.719, 7.07, 22.9], [10.168, 0.186, 25.036], [4.32, 9.65, 17.325], [2.975, 1.068, 15.727], [10.173, 9.976, 20.522], [5.682, 1.846, 15.696], [7.947, 9.485, 19.356], [0.374, 7.812, 20.285], [4.064, 2.293, 16.121], [6.594, 1.258, 19.17], [8.653, 6.958, 19.332], [6.574, 6.241, 17.217], [8.431, 4.431, 18.964], [5.706, 6.644, 15.75], [8.615, 8.222, 21.788], [1.732, 8.957, 17.174], [8.622, 0.283, 15.293], [4.3, 9.772, 19.99], [10.638, 4.393, 14.935], [0.251, 6.093, 17.789], [2.979, 7.755, 19.177], [6.386, 8.126, 15.071], [7.816, 5.665, 21.885], [1.19, 4.104, 13.276], [8.321, 2.119, 17.231], [8.276, 2.112, 15.28], [2.866, 4.909, 18.866], [4.831, 5.724, 20.618], [1.212, 5.356, 22.48], [4.076, 6.849, 16.108], [9.078, 8.42, 20.191], [5.342, 3.726, 22.911], [3.815, 2.604, 20.554], [2.947, 9.381, 18.241], [7.527, 2.701, 18.774]]}, "run_times": ["melt and quench of 2 cells with the learned potential PET-MAD, 64 runs (177 atoms): 2,347 to 5,969 s each on 4 vCPUs (AMD EPYC, Intel Xeon).", "r²SCAN relaxation, 125 runs (177 atoms): 145 to 1,381 s each on 16 vCPUs (AMD EPYC, Intel Xeon).", "HSE06 single point, 3 runs (177 atoms): 746 to 1,164 s each on 16 vCPUs (AMD EPYC)."]}